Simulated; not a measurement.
{"formula": "CaAl2(NH2)8", "space_group": "Pc", "property": "Bader charges", "method": {"name": "r²SCAN+rVV10, with Bader's analysis of the density", "program": "our DFT code", "known_error": "In our tests on over 100 crystals, our DFT code's and VASP's mean charges of an element differed by 0.01 e in the median, and by about 0.3 e at most, in perchlorates, where our DFT code's match a calculation with all the electrons."}, "notes": ["Sites are numbered by element in the order of the structure's list, and are given only where an element's atoms differ by 0.05 e or more.", "A Bader charge is not an oxidation state: in a salt it's usually smaller, and in an alloy it also counts how the atoms share the space.", "Our own script averages the atoms' charges, and gives any maximum of the density on a bond between two like atoms of a non-metal or metalloid to those atoms.", "The remaining notes are on the crystal's structure and ground state.", "The gap in r²SCAN+rVV10 is typically 20 to 30% too narrow, by our tests."], "values": {"mean_charges_e": {"Ca": 1.59, "Al": 2.51, "N": -1.55, "H": 0.36}, "charges_of_unlike_sites_e": {"N1": -1.58, "N2": -1.56, "N3": -1.55, "N4": -1.53, "N5": -1.51, "N6": -1.54, "N7": -1.54, "N8": -1.55, "H1": 0.36, "H2": 0.37, "H3": 0.36, "H4": 0.34, "H5": 0.36, "H6": 0.35, "H7": 0.34, "H8": 0.35, "H9": 0.36, "H10": 0.36, "H11": 0.37, "H12": 0.36, "H13": 0.36, "H14": 0.35, "H15": 0.39, "H16": 0.37}, "mean_basin_volumes_Å3": {"Ca": 12.8, "Al": 3.9, "N": 18.6, "H": 4.2}}, "structure": {"cell": {"a": 6.295, "b": 6.187, "c": 12.162, "beta": 90.59}, "sites": [["Ca", "2a", -0.0023, 0.1694, 0.0012], ["Al", "2a", 0.045, 0.0595, 0.258], ["Al", "2a", 0.5473, 0.424, 0.0393], ["N", "2a", 0.0274, 0.3304, 0.1951], ["N", "2a", 0.0716, 0.1328, 0.6401], ["N", "2a", 0.2591, 0.0326, 0.3637], ["N", "2a", 0.2859, 0.4434, 0.9652], ["N", "2a", 0.5627, 0.4174, 0.6679], ["N", "2a", 0.6103, 0.1385, 0.0772], ["N", "2a", 0.7757, 0.49, 0.4534], ["N", "2a", 0.8015, 0.0206, 0.8332], ["H", "2a", 0.1518, 0.4341, 0.1996], ["H", "2a", 0.1972, 0.4276, 0.4886], ["H", "2a", 0.2125, 0.2117, 0.6333], ["H", "2a", 0.2824, 0.4486, 0.8816], ["H", "2a", 0.3294, 0.1711, 0.3903], ["H", "2a", 0.378, 0.0743, 0.8508], ["H", "2a", 0.493, 0.47, 0.7377], ["H", "2a", 0.5174, 0.0235, 0.0415], ["H", "2a", 0.5548, 0.254, 0.6664], ["H", "2a", 0.614, 0.1063, 0.1592], ["H", "2a", 0.697, 0.0924, 0.3592], ["H", "2a", 0.7166, 0.1454, 0.8012], ["H", "2a", 0.765, 0.4839, 0.3702], ["H", "2a", 0.8503, 0.3518, 0.4767], ["H", "2a", 0.8929, 0.4206, 0.2016], ["H", "2a", 0.9585, 0.2503, 0.6408]], "relaxed_in": "r²SCAN+rVV10", "starting_structure": "a calculated one from the Open Quantum Materials Database"}, "ground_state": {"method": "r²SCAN+rVV10", "program": "our DFT code", "energy_above_hull_meV_per_atom": 6, "magnetic_order": "none"}, "run_times": {"this_property": ["Our DFT code, r²SCAN+rVV10 single point with Bader charges (54 atoms, 90 k-points): 28 s on 16 vCPUs (Intel Xeon)."]}}